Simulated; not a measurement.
{"formula": "TaNiPd2", "space_group": "I4/mmm", "property": "Bader charges", "method": {"name": "r²SCAN, with Bader's analysis of the density", "program": "our DFT code", "known_error": "In our tests on over 100 crystals, our DFT code's and VASP's mean charges of an element differed by 0.01 e in the median, and by about 0.3 e at most, in perchlorates, where our DFT code's match a calculation with all the electrons."}, "notes": ["A Bader charge is not an oxidation state: in a salt it's usually smaller, and in an alloy it also counts how the atoms share the space.", "Our own script averages the atoms' charges, and gives any maximum of the density on a bond between two like atoms of a non-metal or metalloid to those atoms.", "Electrons between the atoms, as in an electride, count as an atom's unless the density has a maximum there.", "The values leave out spin–orbit coupling."], "structure": {"cell": {"a": 3.794, "c": 7.888}, "sites": [["Ta", "2a", 0, 0, 0], ["Ni", "2b", 0, 0, 0.5], ["Pd", "4d", 0, 0.5, 0.25]], "relaxed_in": "r²SCAN", "starting_structure": "a calculated one from the Open Quantum Materials Database"}, "values": {"mean_charges_e": {"Ta": 1.51, "Ni": -0.27, "Pd": -0.62}, "mean_basin_volumes_Å3": {"Ta": 13.0, "Ni": 12.2, "Pd": 15.8}}, "ground_state": {"method": "r²SCAN", "program": "our DFT code", "energy_above_hull_meV_per_atom": 42, "magnetic_order": "none"}, "run_times": {"this_property": ["Our DFT code, r²SCAN single point with Bader charges (4 atoms, 3,888 k-points): 16 s on 4 vCPUs (AMD EPYC)."]}}